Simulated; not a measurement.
{"subject": "Diffusion of one Ru adatom on Mo(211)", "series": ["Adatoms on Mo(211), in which the adatom changes", "Ru adatoms on metals' bcc (211) faces, in which the substrate's metal changes"], "substrate": "The cell has Mo₈₄ and one adatom, in 10.89 × 13.34 Å at 90°, and is 23.2 Å high. It was cut from the bcc crystal (a = 3.143 Å in r²SCAN+rVV10), with close-packed rows along x, and its lowest 36 atoms are held. The clean slab was relaxed in each semilocal method, also from one random shake, which found nothing lower by over 0.02 eV. No other reconstruction was tried, whatever the real face does.", "method": {"r²SCAN+rVV10": "Plane-wave PAW in the DFT code, with a cutoff of 450 eV (the middle of a smooth one), 3 × 3 k-points centred on Γ, Gaussian smearing of 0.15 eV extrapolated to zero, and a dipole correction. Spin is collinear, with a free moment. Each site and saddle is converged to 0.03 eV/Å on DFT's own forces, and each saddle's DFT curvature along its path is negative or nearly zero, unless a doubt says otherwise. Forces had an SCF tolerance of 1e-6 eV an atom, which is looser than the default. Each energy had the default, and the program's search for lower electronic states. In a magnetic slab that search keeps the order of the slab's moments.", "PBEsol": "Converged in the same way at its own lattice constant (-0.4%), with a cutoff of 420 eV. Its points began at r²SCAN+rVV10's, and it had no search of its own for other sites or paths.", "RPBE": "Converged in the same way at its own lattice constant (+1.0%), with a cutoff of 420 eV. Its points began at r²SCAN+rVV10's, and it had no search of its own for other sites or paths.", "search": "The learned potential PET-MAD-S v1.6.0 and then PET-OMat-S v1.0.0, corrected to this case's 35 r²SCAN+rVV10 points, proposed the structures. From 9 unlike places it found 1 site and traced 2 paths between sites, and 2 exchanges with one surface atom, of which DFT followed the lowest if it came within about 0.6 eV of the hops. Every energy here is DFT's, but which sites a saddle joins, and the stability of each point in other directions, rest on that corrected potential.", "left_out": "The energies have no zero-point or thermal part, and no spin–orbit coupling. The cell is neutral, and the surface has no defects but those named."}, "known_errors": ["Against 87 measured barriers on flat faces, mostly of metals, r²SCAN+rVV10's median error is 26% (0.08 eV), more often too high than too low, which misses our mark of 20%. Between cases that share an adatom or a substrate and differ by over 0.1 eV, it has the right order in 169 of 186 pairs, with a mean error of 47% of the mean difference. The measurements have errors too, and those of different laboratories sometimes differ severalfold. On the 67 that all three have, the median errors are 25% in r²SCAN+rVV10, 26% in PBEsol and 19% in RPBE.", "Against 26 measured adsorption energies of metal atoms, nearly all on metals, r²SCAN+rVV10's median error is 26% (0.53 eV; always guessing the measured median gives 15%), and it binds too strongly in 21. That misses our mark of 10%.", "A harder search from other starts, begun on another potential, was made for 24 random cases of this sort. It changed none of 31 barriers by over 0.03 eV, and 2 more had a value in only one of the searches. Rearranged structures are only met by chance, and it met one over 0.1 eV below the usual search's lowest in 1 of those cases. In one its lowest site was 1.6 eV (20%) higher.", "In 15 random cases on flat metals, two more layers with a finer k-mesh and more vacuum changed barriers by a mean of 0.01 eV (2% of their mean size) and at most 0.03 eV, and adsorption energies by a mean of 0.04 eV (1% or less of their mean size) and at most 0.14 eV. In 1 case the larger cell gave no barrier. In one more the two cells' lowest sites were unlike structures, 2.8 eV apart.", "In 11 random cases on flat metals, a wider cell changed barriers by a mean of 0.01 eV (3% of their mean size) and at most 0.07 eV, and adsorption energies by a mean of 0.04 eV (1% of their mean size) and at most 0.11 eV. In one more the two cells' lowest sites were unlike structures, 1.1 eV apart."], "meanings": "An adsorption energy is from the clean slab and the free atom, and is negative where the atom binds. A barrier for hopping is the highest saddle on the lowest route that was found from the adatom's lowest site to a copy of it, less that site's energy. A structure counts as rearranged, and not as a site, if an atom of the slab has left its place, or if the adatom lies over 2 Å below where it would touch the slab from above (by covalent radii). In an exchange the adatom takes a surface atom's place, and that atom becomes the adatom. Its barrier also counts from the lowest site.", "doubts": ["Some of these results are doubtful; see the notes after them."], "energies_eV": {"barrier for hopping, in the easiest direction": {"r²SCAN+rVV10": 0.606, "PBEsol": 0.62, "RPBE": 0.568}, "barrier for hopping, in any other direction": {"r²SCAN+rVV10": 1.795, "PBEsol": 1.91, "RPBE": 1.601}, "barrier for exchange with a surface atom": {"r²SCAN+rVV10": 1.411, "PBEsol": 1.36, "RPBE": 1.301}, "adsorption energy": {"r²SCAN+rVV10": -6.278, "PBEsol": -7.361, "RPBE": -5.79}}, "agreement_between_methods": ["The barrier for hopping spans 0.052 eV among these 3 methods, or 9% of their mean size.", "The adsorption energy spans 1.571 eV among these 3 methods, or 24% of their mean size.", "Of the easiest hop and exchange, the easiest hop is lower in r²SCAN+rVV10, PBEsol and RPBE.", "They agree on the sign of each energy that more than one of them gives."], "rates_per_second": {"about": "At 25, 100, 250 and 400 °C, for crossing one copy of that saddle from the site that its barrier counts from, by transition-state theory with no tunnelling or recrossing. Every method takes r²SCAN+rVV10's prefactors, which treat the adatom alone, on a held slab, as a quantum harmonic oscillator. The prefactors haven't been checked against measurements, and an error of 0.1 eV in a barrier changes a rate 49-fold at 25 °C and 5.6-fold at 400 °C.", "hopping, in the easiest direction": {"prefactor": "2.7e12, 2.7e12, 2.7e12, 2.7e12 (from vibrations of 2.3, 2.5 and 5.5 THz at the site, and 2.3 and 5.1 THz across the saddle)", "r²SCAN+rVV10": "1.5e2, 1.8e4, 3.9e6, 7.8e7", "PBEsol": "8.9e1, 1.1e4, 2.8e6, 6.1e7", "RPBE": "6.7e2, 5.7e4, 9.0e6, 1.5e8", "fastest_over_slowest": "7.6, 5, 3.2, 2.5"}, "hopping, in any other direction": {"prefactor": "1.7e12, 1.7e12, 1.7e12, 1.7e12 (from vibrations of 2.3, 2.5 and 5.5 THz at the site, and 3.2 and 5.8 THz across the saddle)", "r²SCAN+rVV10": "7.8e-19, 9.8e-13, 8.7e-6, 6.2e-2", "PBEsol": "8.8e-21, 2.7e-14, 6.8e-7, 8.6e-3", "RPBE": "1.5e-15, 4.1e-10, 6.4e-4, 1.8e0", "fastest_over_slowest": "1.7e5, 1.5e4, 9.5e2, 2.1e2"}, "exchange with a surface atom": {"prefactor": "2.7e12, 2.7e12, 2.7e12, 2.7e12 (assumed to be that for hopping in the easiest direction, so these rates may be tenfold off or more)", "r²SCAN+rVV10": "3.8e-12, 2.4e-7, 6.8e-2, 7.3e1", "PBEsol": "2.8e-11, 1.1e-6, 2.1e-1, 1.8e2", "RPBE": "2.7e-10, 7.2e-6, 7.8e-1, 4.9e2", "fastest_over_slowest": "72, 31, 11, 6.7"}}, "routes_in_r²SCAN+rVV10": {"barrier for hopping, in the easiest direction": "The route runs along the close-packed rows. On the corrected potential the route has 1 move, of 2.7 Å, and advances by (2.7, 0.0) Å.", "barrier for hopping, in any other direction": "The route runs across the close-packed rows. On the corrected potential the route has 1 move, of 4.5 Å, and advances by (0.0, -4.5) Å.", "barrier for exchange with a surface atom": "On the corrected potential the Mo atom that is pushed out ends 5.0 Å from where the adatom was, across the close-packed rows."}, "sites_and_saddles_in_r²SCAN+rVV10": {"lowest site": {"nearest_neighbours_A": "1 Mo at 2.39, 2 Mo at 2.58, 1 Mo at 2.81", "height_over_the_clean_slab's_outermost_atom_A": 1.07, "most_displaced_atom_of_the_slab": "Mo, by 0.05 Å", "adatom's_Bader_charge_e": -0.71, "adatom's_Hirshfeld_moment_muB": 0.05, "cell's_moment_muB": 0.29, "change_in_the_work_function_eV": 0.0, "atoms_around_the_adatom_A": "Ru 0.00 0.00 0.00; Mo 0.99 0.00 -2.17; Mo -0.85 2.20 -1.04; Mo -0.85 -2.20 -1.04; Mo -1.81 0.00 -2.15; Mo 1.89 2.19 -1.05; Mo 1.89 -2.19 -1.05; Mo -0.01 -2.22 -3.43; Mo -0.01 2.22 -3.43"}, "saddle of the hop in the easiest direction": {"energy_over_the_lowest_site_eV": 0.606, "nearest_neighbours_A": "1 Mo at 2.44, 2 Mo at 2.55", "height_over_the_clean_slab's_outermost_atom_A": 1.19, "most_displaced_atom_of_the_slab": "Mo, by 0.13 Å", "adatom's_Bader_charge_e": -0.58, "adatom's_Hirshfeld_moment_muB": 1.0, "cell's_moment_muB": 0.61, "change_in_the_work_function_eV": 0.02, "adatom's_rough_share_of_the_motion_along_the_path": 0.95, "atoms_around_the_adatom_A": "Ru 0.00 0.00 0.00; Mo -0.39 0.00 -2.41; Mo 0.61 2.18 -1.17; Mo 0.61 -2.18 -1.17; Mo -2.11 2.18 -1.17; Mo -2.11 -2.18 -1.17; Mo 2.38 0.00 -2.25; Mo -3.08 0.00 -2.27; Mo 3.28 2.23 -1.17; Mo 3.28 -2.23 -1.17"}, "saddle of the hop in another direction": {"energy_over_the_lowest_site_eV": 1.795, "nearest_neighbours_A": "1 Mo at 2.32, 1 Mo at 2.33", "height_over_the_clean_slab's_outermost_atom_A": 1.87, "most_displaced_atom_of_the_slab": "Mo, by 0.10 Å", "adatom's_Bader_charge_e": -0.44, "adatom's_Hirshfeld_moment_muB": 1.13, "cell's_moment_muB": 0.82, "change_in_the_work_function_eV": -0.07, "adatom's_rough_share_of_the_motion_along_the_path": 0.89, "atoms_around_the_adatom_A": "Ru 0.00 0.00 0.00; Mo 1.41 0.00 -1.85; Mo -1.46 0.00 -1.81; Mo 0.36 2.22 -2.96; Mo 0.36 -2.22 -2.96; Mo -0.55 0.00 -4.24"}, "saddle of the exchange": {"energy_over_the_lowest_site_eV": 1.411, "nearest_neighbours_A": "1 Mo at 2.41, 1 Mo at 2.43, 1 Mo at 2.62, 1 Mo at 2.73, 1 Mo at 2.83", "height_over_the_clean_slab's_outermost_atom_A": 0.4, "most_displaced_atom_of_the_slab": "Mo, by 1.77 Å, with its neighbours 1 Ru at 2.41, 1 Mo at 2.43, 1 Mo at 2.50 Å", "adatom's_Bader_charge_e": -0.74, "adatom's_Hirshfeld_moment_muB": 0.03, "cell's_moment_muB": 0.71, "change_in_the_work_function_eV": 0.0, "adatom's_rough_share_of_the_motion_along_the_path": 0.58, "atoms_around_the_adatom_A": "Ru 0.00 0.00 0.00; Mo 0.11 -2.38 0.35; Mo -1.24 1.45 -1.51; Mo 1.62 1.43 -1.49; Mo 2.56 -0.83 -0.40; Mo 0.57 -0.80 -2.65; Mo -2.80 -0.81 -0.46; Mo -2.11 -0.82 -2.80; Mo -0.22 3.61 -0.40; Mo -1.25 -3.06 -1.54; Mo 1.62 -3.04 -1.52"}, "end of the exchange": {"nearest_neighbours_A": "1 Mo at 2.51, 1 Mo at 2.62, 1 Mo at 2.63, 1 Mo at 2.71, 1 Mo at 2.75, 1 Mo at 2.92, 1 Mo at 2.99, 1 Mo at 3.00", "height_over_the_clean_slab's_outermost_atom_A": -0.05, "most_displaced_atom_of_the_slab": "Mo, by 2.92 Å, with its neighbours 1 Mo at 2.36, 1 Mo at 2.59, 1 Mo at 2.67 Å", "place": "in the place of the atom that it pushed out", "adatom's_Bader_charge_e": -0.77, "adatom's_Hirshfeld_moment_muB": 0.06, "cell's_moment_muB": 0.95, "change_in_the_work_function_eV": -0.04, "atoms_around_the_adatom_A": "Ru 0.00 0.00 0.00; Mo 0.85 0.03 -2.36; Mo -0.92 -2.20 -1.10; Mo -0.95 2.25 -0.99; Mo 2.71 0.05 0.07; Mo -2.75 -0.01 0.08; Mo -1.67 -2.11 1.14; Mo -1.90 0.04 -2.32; Mo 1.79 -2.17 -1.05; Mo 1.76 2.23 -1.04"}}, "clean_surface": {"work_function_eV": {"r²SCAN+rVV10": 4.17, "PBEsol": 4.17, "RPBE": 3.91}, "top_layer's_d_band_centre_from_the_Fermi_level_eV": {"r²SCAN+rVV10": {"Mo": -0.21}}, "largest_Hirshfeld_moment_of_an_atom_muB": {"r²SCAN+rVV10": 0.22, "PBEsol": 0.0, "RPBE": 0.0}}, "free_atom": {"moment_muB": {"r²SCAN+rVV10": 4.0, "PBEsol": 4.0, "RPBE": 4.0}}, "notes_on_the_results": {"doubts": ["For the lowest site, saddle of the exchange and end of the exchange, the program warned in r²SCAN+rVV10 that it couldn't confirm the electronic state as the lowest.", "The clean slab is magnetic in r²SCAN+rVV10 (up to 0.22 μB on an atom), but not in PBEsol and RPBE. That magnetism may be an error of the functional, which its values then carry."]}, "run_times": ["r²SCAN+rVV10 relaxation of a bulk metal in the DFT code (1 atoms): 9 s on 8 vCPUs (AMD EPYC).", "r²SCAN+rVV10 relaxation of a clean slab (84 atoms): 2,131 s on 16 vCPUs (AMD EPYC).", "search for sites and paths on the learned potential PET-MAD-S v1.6.0 (85 atoms): 239 s on 8 vCPUs (AMD EPYC).", "r²SCAN+rVV10 single points that steer the search in the DFT code, 6 runs (85 atoms): 579 to 3,169 s each on 16 vCPUs (AMD EPYC, Intel Xeon).", "search for sites and paths on the learned potential PET-OMat-S v1.0.0, corrected to the DFT points so far, 5 runs (85 atoms): 129 to 347 s each on 8 vCPUs (AMD EPYC, Intel Xeon).", "r²SCAN+rVV10 points that settle a minimum, and its search for lower states, in the DFT code, 2 runs (85 atoms): 2,573 to 4,424 s each on 16 vCPUs (AMD EPYC).", "r²SCAN+rVV10 points that settle a saddle, and its search for lower states, in the DFT code, 4 runs (85 atoms): 102 to 186 s each on one H100.", "r²SCAN+rVV10 points that settle a minimum, and its search for lower states, in the DFT code (85 atoms): 163 s on one H100.", "r²SCAN+rVV10 single point of a clean slab, with the search for lower states, in the DFT code (84 atoms): 2,612 s on 16 vCPUs (AMD EPYC).", "r²SCAN+rVV10 states of a free atom in the DFT code (1 atoms): 40 s on 8 vCPUs (AMD EPYC).", "r²SCAN+rVV10 single points for the adatom's vibrations in the DFT code (85 atoms): 2,903 s on 16 vCPUs (Intel Xeon).", "r²SCAN+rVV10 single points for the adatom's vibrations in the DFT code, 2 runs (85 atoms): 73 to 79 s each on one H100.", "PBEsol relaxation of a bulk metal in the DFT code (1 atoms): 7 s on 8 vCPUs (AMD EPYC).", "PBEsol relaxation of a clean slab, 2 runs (84 atoms): 53 to 301 s each on 16 vCPUs (AMD EPYC).", "PBEsol single point of a clean slab, with the search for lower states, in the DFT code (84 atoms): 290 s on 16 vCPUs (AMD EPYC).", "PBEsol states of a free atom in the DFT code (1 atoms): 14 s on 8 vCPUs (AMD EPYC).", "PBEsol points that settle a minimum, and its search for lower states, in the DFT code (85 atoms): 573 s on 16 vCPUs (AMD EPYC).", "PBEsol points that settle a saddle, and its search for lower states, in the DFT code, 4 runs (85 atoms): 43 to 66 s each on one H100.", "RPBE relaxation of a bulk metal in the DFT code (1 atoms): 7 s on 8 vCPUs (AMD EPYC).", "RPBE relaxation of a clean slab, 2 runs (84 atoms): 43 to 375 s each on 16 vCPUs (AMD EPYC).", "RPBE single point of a clean slab, with the search for lower states, in the DFT code (84 atoms): 322 s on 16 vCPUs (AMD EPYC).", "RPBE states of a free atom in the DFT code (1 atoms): 16 s on 8 vCPUs (AMD EPYC).", "RPBE points that settle a minimum, and its search for lower states, in the DFT code (85 atoms): 800 s on 16 vCPUs (AMD EPYC).", "RPBE points that settle a saddle, and its search for lower states, in the DFT code, 4 runs (85 atoms): 59 to 73 s each on one H100."]}